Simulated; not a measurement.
{"formula": "Zn2SeS", "space_group": "P-4m2", "property": "piezoelectric response", "method": {"name": "r²SCAN, from the Berry phases and stresses of strained cells, the Born charges and the vibrations at Γ, at 0 K", "program": "dft", "known_error": "In our tests of r²SCAN on three crystals like wurtzite, d₃₃ was 2 to 20% from the measured one, and a soft crystal's coefficients, or those whose electrons' and atoms' parts largely cancel, can be much further off."}, "notes": ["The coefficients are the independent ones of one domain, in Voigt's notation, with x along a and y in the plane of a and b. e is for a held strain, and d for a free crystal.", "The remaining notes are on the crystal's structure and ground state.", "The gap in r²SCAN is typically 20 to 30% too narrow, by our tests."], "caution": "Some of these results are doubtful; see the notes after them.", "structure": {"cell": {"a": 3.908, "c": 5.526}, "sites": [["Zn", "2g", 0, 0.5, 0.2629], ["Se", "1a", 0, 0, 0], ["S", "1c", 0.5, 0.5, 0.5]], "relaxed_in": "r²SCAN", "starting_structure": "a calculated one from the Materials Project"}, "values": {"largest_longitudinal_e_C_per_m2": 0.07, "largest_longitudinal_d_pC_per_N": 0.7, "largest_shear_d_pC_per_N": 1.3, "size_of_hydrostatic_d_pC_per_N": 0.0, "largest_longitudinal_g_mV_m_per_N": 9.4, "largest_thickness_coupling_k2_percent": 0.0, "largest_shear_thickness_coupling_k2_percent": 0.1, "largest_clamped_film_e31f_C_per_m2": 0.06, "largest_harvesting_figure_GPa": 0.0, "e_C_per_m2": {"e15": 0.06, "e31": 0.06}, "d_pC_per_N": {"d15": 1.3, "d31": 0.6}, "elastic_constants_GPa": {"C11": 124, "C12": 32.8, "C13": 58.2, "C33": 98.3, "C44": 44.9, "C66": 20.1}}, "ground_state": {"method": "r²SCAN", "program": "dft", "energy_above_hull_meV_per_atom": 10, "magnetic_order": "none"}, "notes_on_the_results": {"notes": ["The longitudinal e is largest in size along (x, y, z) = (0.82, 0.00, 0.58), at +0.07 C/m². Of that, −0.78 comes from the electrons with the atoms held, and +0.85 from the atoms' shifts.", "A plate's most nearly longitudinal thickness vibration has a coupling k² of under 0.1%, however the plate is cut. A shear thickness vibration's k² is up to 0.1%, with the normal along (x, y, z) = (0.50, 0.50, 0.71).", "In a film that its substrate holds in the plane, the transverse coefficient e₃₁,f, which is the charge on its faces for a stretch in the plane, is up to 0.06 C/m² in size, with the film's normal along c. The harvesting figure e₃₁,f²/ε is under 0.1 GPa.", "In size, the largest longitudinal d is 0.7 pC/N, along (x, y, z) = (0.82, 0.00, 0.58). The largest voltage coefficient g of a plate with electrodes on its faces, which is d over the free crystal's permittivity, both along its normal, is 9.4 mV m/N, along (x, y, z) = (0.82, 0.00, 0.58). The largest shear coefficient of any cut is 1.3 pC/N in size, with the field along a, and the shear in a plane that contains the field. The crystal isn't polar, so an equal pressure on all sides gives no polarisation.", "No total e here reaches 0.1 C/m², and two programs' values can differ by 0.02 C/m², so e and the figures that follow from it are rough.", "The remaining notes are on the crystal's structure and ground state.", "Learned potentials relaxed some other structures of this formula and put them higher, and DFT didn't calculate them, so one may still be lower."]}, "run_times": {"this_property": ["r²SCAN DFPT Γ-point phonons, permittivity and Born charges with their ground state (4 atoms, 245 k-points, 800-point k-mesh for the field's response in a reduced basis): 2.5 min on 4 vCPUs (Intel Xeon).", "r²SCAN single point with Berry-phase polarisation, 5 runs (4 atoms, 245 k-points): 8 to 16 s each on 4 vCPUs (Intel Xeon), summing to 62 s.", "Together these used 14 vCPU-minutes."]}}